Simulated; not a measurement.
{"formula": "Ba3Rh(CN)3", "space_group": "P6_3/m", "property": "electronic permittivity and Born charges", "method": {"name": "HSE06 perturbation theory, with the ions held, on the structure from r²SCAN", "program": "dft", "known_error": "In our tests of HSE06 on 19 crystals without moments, the electronic permittivity was typically 2% from the measured one, and at worst 35% too low."}, "notes": ["Those differ slightly, which adds to the error of any difference between the runs, and can by itself fail a check.", "The indices and the reflectance, at normal incidence, hold well below the gap and above the vibrations, and the polarisability is by Clausius and Mossotti's relation. A single permittivity is a mean over directions, and the single index and the reflectance follow from the mean electronic permittivity. The principal indices are listed lowest first, and the birefringence is their spread.", "Tensors have x along a and y in the plane of a and b, and a Born tensor is that of the atom at its site's listed position, with a row for each direction of the field.", "The structure's stability wasn't tested in HSE06."], "caution": "Some of these results are doubtful; see the notes after them.", "values": {"electronic_permittivity": 5.87, "refractive_index": 2.42, "principal_refractive_indices": [2.313, 2.475, 2.475], "birefringence": 0.162, "reflectance_below_the_gap": 0.173, "electronic_polarisability_Å3_per_formula_unit": 32.0, "electronic_permittivity_tensor": [[6.13, 0, 0], [0, 6.13, 0], [0, 0, 5.35]], "born_charges_e": [{"site": "Ba", "mean": 2.49, "tensor": [[1.69, -1.06, 0], [-1.51, 3.31, 0], [0, 0, 2.47]]}, {"site": "Rh", "mean": -4.11, "tensor": [[-3.87, -0.08, 0], [0.08, -3.87, 0], [0, 0, -4.6]]}, {"site": "C", "mean": 1.79, "tensor": [[4.09, -0.69, 0], [-0.03, 0.53, 0], [0, 0, 0.76]]}, {"site": "N", "mean": -2.91, "tensor": [[-5.51, -0.02, 0], [-0.28, -1.52, 0], [0, 0, -1.69]]}]}, "structure": {"cell": {"a": 9.269, "c": 5.818}, "sites": [["Ba", "6h", 0.3755, 0.0688, 0.25], ["Rh", "2c", "1/3", "2/3", 0.25], ["C", "6h", 0.1458, 0.698, 0.25], ["N", "6h", 0.0286, 0.7244, 0.25]], "relaxed_in": "r²SCAN", "starting_structure": "a calculated one from the Materials Project"}, "ground_state": {"method": "r²SCAN", "program": "dft", "energy_above_hull_meV_per_atom": 0, "magnetic_order": "none"}, "notes_on_the_results": {"notes": ["The field's k-mesh was a little too coarse. So HSE06's response is corrected by two thirds of the change that r²SCAN shows from that mesh to a converged one, since HSE06's electronic permittivity changed by about that share in our tests. Uncorrected, the mean electronic permittivity is 5.83.", "Where the gap without exact exchange is narrow or closed, as it is here, HSE06's electronic permittivity can be far off.", "The remaining notes are on the crystal's structure and ground state.", "At its size, the gap in r²SCAN is typically 20 to 40% too narrow, by our tests, and can be under half the real one."]}, "run_times": {"this_property": ["HSE06 single point (20 atoms, 36 k-points): 27 s on 16 vCPUs (AMD EPYC).", "HSE06 DFPT permittivity and Born charges with their ground state (20 atoms, 36 k-points): 25 min on 32 vCPUs (AMD EPYC).", "r²SCAN DFPT permittivity and Born charges with their ground state (20 atoms, 36 k-points): 2.0 min on 16 vCPUs (AMD EPYC).", "r²SCAN DFPT permittivity and Born charges with their ground state (20 atoms, 96 k-points, further k-points of its own for the field's response): 33 s on 16 vCPUs (AMD EPYC).", "Together these used 14 vCPU-hours."]}}